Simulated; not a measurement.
{"formula": "C5H6ClN3O3", "space_group": "P2_1/c", "property": "refractive index and optical absorption", "method": {"name": "r²SCAN+rVV10 by independent particles, moved to HSE06's gap, without excitons, local fields, phonons or spin–orbit coupling", "program": "dft", "known_error": "In our tests on three crystals of molecules or rare-gas atoms the refractive index was 6 to 9% too high, partly because their relaxed cells are denser than the measured ones."}, "notes": ["Local fields, which are strong in a molecule or a molecular ion, would lower the index most along its bonds, and can halve the birefringence, though they hardly changed a carbonate's.", "The onsets rest on HSE06's gap, which is too narrow in such crystals, and leave out excitons, which lower a real edge and so take back much of that error, or reverse it. In our two tests, that gap lay 0.3 and 0.4 eV above the measured edge of absorption.", "The remaining notes are on the crystal's structure and ground state.", "In a crystal of molecules, the gap in r²SCAN+rVV10 was typically 35 to 45% narrower than by G₀W₀ in our tests."], "structure": {"cell": {"a": 4.598, "b": 12.913, "c": 12.419, "beta": 103.71}, "sites": [["C", "4e", 0.0398, 0.1294, 0.3313], ["C", "4e", 0.0928, 0.7304, 0.5186], ["C", "4e", 0.1159, 0.5978, 0.0933], ["C", "4e", 0.1329, 0.2336, 0.3313], ["C", "4e", 0.1789, 0.6684, 0.0158], ["H", "4e", 0.1005, 0.0761, 0.2728], ["H", "4e", 0.1231, 0.1236, 0.9053], ["H", "4e", 0.1386, 0.6705, 0.4639], ["H", "4e", 0.1889, 0.5181, 0.0925], ["H", "4e", 0.3593, 0.219, 0.2112], ["H", "4e", 0.3727, 0.1563, 0.7719], ["O", "4e", 0.2278, 0.5044, 0.4073], ["O", "4e", 0.4631, 0.1231, 0.1165], ["O", "4e", 0.4642, 0.5255, 0.6982], ["N", "4e", 0.0563, 0.2007, 0.9052], ["N", "4e", 0.2918, 0.2302, 0.763], ["N", "4e", 0.4354, 0.5337, 0.3643], ["Cl", "4e", 0.3534, 0.6267, 0.9148]], "relaxed_in": "r²SCAN+rVV10", "starting_structure": "a measured one from the Crystallography Open Database"}, "values": {"refractive_index_at_long_wavelengths": 1.78, "electronic_permittivity": 3.18, "refractive_index_at_589_nm": 1.84, "refractive_index_at_589_nm_by_polarisation": {"at 46° from a": 1.52, "along b": 1.87, "at 32° from c": 2.07}, "birefringence_at_long_wavelengths": 0.488, "birefringence_at_589_nm": 0.557, "abbe_number": 19, "onset_of_direct_absorption_at_1_per_μm_eV": 3.76, "onset_above_band_gap_eV": 0.07, "onset_of_direct_absorption_at_10_per_μm_eV": 3.97, "direct_absorption_at_589_nm_per_μm": 0, "efficiency_of_an_ideal_solar_cell_0.5_μm_thick_by_direct_absorption_percent": 0.4}, "ground_state": {"method": "r²SCAN+rVV10", "program": "dft", "energy_above_hull_meV_per_atom": 417, "magnetic_order": "none"}, "notes_on_the_results": {"notes": ["Every transition is moved up by 0.83 eV, which makes the least direct gap 3.76 eV, as in HSE06. The band gap in HSE06 is 3.69 eV, and without phonons nothing is absorbed between the two.", "The transition across r²SCAN+rVV10's least direct gap, at Γ, is weak: its Kane energy 2|p|²/m is 0.28 eV, as a mean over polarisations. Several states lie at each end, and the Kane energy is summed over those at one end. The first transition at that point whose mean Kane energy is 1 eV or more lies 1.57 eV higher.", "Some polarisation reaches 1 per μm at 3.76 eV, and at 3.95 eV all of them do, a spread of 0.19 eV. The first polarisation lies at 23° from c and the last at 37° from a, 90° apart.", "Up to 11 eV, the mean ε₂, smoothed by 0.1 eV, has peaks of 2.0 at 4.1 eV, 5.0 at 5.4 eV, 3.7 at 6.5 eV and 1.9 at 8.2 eV.", "The remaining notes are on the crystal's structure and ground state.", "Its volume ends 8% smaller than in the measured structure from which it began. The calculation leaves out thermal and zero-point expansion."]}, "run_times": {"this_property": ["HSE06 single point with band energies (72 atoms, 20 k-points, bands at 7 k-points): 82 s on 32 vCPUs (Intel Xeon).", "r²SCAN+rVV10 single point with independent-particle optics (72 atoms, 24 k-points, 306 bands, k·p interpolation between the k-points): 87 s on 16 vCPUs (Intel Xeon).", "r²SCAN+rVV10 single point with independent-particle optics (72 atoms, 24 k-points, 1 k-point for the optics, 101 empty bands): 53 s on 16 vCPUs (Intel Xeon).", "Together these used 81 vCPU-minutes."]}}